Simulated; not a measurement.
{"formula": "Sc2V4Fe3C3", "space_group": "C2/c", "property": "Bader charges", "method": {"name": "r²SCAN, with Bader's analysis of the density", "program": "our DFT code", "known_error": "In our tests on over 100 crystals, our DFT code's and VASP's mean charges of an element differed by 0.01 e in the median, and by about 0.3 e at most, in perchlorates, where our DFT code's match a calculation with all the electrons."}, "notes": ["A Bader charge is not an oxidation state: in a salt it's usually smaller, and in an alloy it also counts how the atoms share the space.", "Our own script averages the atoms' charges, and gives any maximum of the density on a bond between two like atoms of a non-metal or metalloid to those atoms.", "Electrons between the atoms, as in an electride, count as an atom's unless the density has a maximum there.", "The remaining notes are on the crystal's structure and ground state.", "r²SCAN puts the magnetic metals Cr, Fe and Co too low in energy beside many of their compounds, so one that has been made can seem unstable, most of all where that element is among its competing phases.", "r²SCAN can give a metal moments that are too large, or that the real one lacks, and can choose the wrong order."], "caution": "The crystal's structure or ground state is in some doubt; see the notes after the results.", "values": {"mean_charges_e": {"Sc": 1.61, "V": 1.14, "Fe": -0.81, "C": -1.79}, "mean_basin_volumes_Å3": {"Sc": 10.2, "V": 9.8, "Fe": 17.3, "C": 11.8}}, "structure": {"cell": {"a": 8.9, "b": 5.143, "c": 13.18, "beta": 103.28}, "sites": [["Sc", "8f", 0.0407, 0.0821, 0.8795], ["V", "8f", 0.11, 0.4068, 0.0816], ["V", "8f", 0.2278, 0.4204, 0.4186], ["Fe", "4e", 0, 0.4213, 0.25], ["Fe", "8f", 0.2476, 0.1607, 0.2499], ["C", "4c", 0.25, 0.25, 0], ["C", "8f", 0.0863, 0.2592, 0.4999]], "relaxed_in": "r²SCAN", "starting_structure": "a calculated one from the Open Quantum Materials Database"}, "ground_state": {"method": "r²SCAN", "program": "our DFT code", "energy_above_hull_meV_per_atom": 16, "magnetic_order": "antiferromagnetic", "kind_of_order_is_decided_in_this_method": false}, "notes_on_the_results": {"notes": ["The remaining notes are on the crystal's structure and ground state.", "The magnetic order is undecided, since the lowest states are too close to rank with confidence."]}, "run_times": {"this_property": ["Our DFT code, r²SCAN single point with Bader charges (24 atoms, 300 k-points, spin-polarised): 6.0 min on 16 vCPUs (Intel Xeon)."]}}